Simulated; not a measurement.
{"formula": "Tl4TeSe5", "space_group": "I4/m", "property": "band gap", "method": {"name": "HSE06, without phonons or spin–orbit coupling", "program": "dft", "known_error": "In our tests HSE06 closed several narrow gaps, of up to 0.3 eV, and an optical one of 0.75 eV. A zero can also be false where the real crystal has a lower symmetry."}, "notes": ["The calculation keeps the crystal's symmetry, so it could miss a gap that needs orbitals or charges to order, or atoms to pair."], "structure": {"cell": {"a": 9.577, "c": 5.945}, "sites": [["Tl", "8h", 0.1964, 0.4083, 0], ["Te", "2a", 0, 0, 0], ["Se", "2b", 0, 0, 0.5], ["Se", "8h", 0.0987, 0.7192, 0]], "relaxed_in": "r²SCAN+rVV10", "starting_structure": "a calculated one from the Alexandria database"}, "values": {"band_gap_eV": 0.0, "band_gap_with_spin_orbit_eV": null}, "ground_state": {"method": "r²SCAN+rVV10", "program": "dft", "energy_above_hull_meV_per_atom": 41, "band_gap_eV": 0.0, "band_gap_with_spin_orbit_eV": 0.0, "magnetic_order": "none"}, "notes_on_the_results": {"notes": ["HSE06 with spin–orbit coupling wasn't run, since so plain a metal would have no gap with it either."]}, "run_times": {"this_property": ["HSE06 single point with band energies (10 atoms, 81 k-points, bands at 10 k-points): 32 s on 16 vCPUs (AMD EPYC)."]}}